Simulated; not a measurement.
{"title": "Ga(CH₃)₃(g) → Ga(CH₃)₂* + CH₃*, at two bonded surface atoms (bare Ga and bare As) on GaAs(110), strained by −1.5% in its plane", "sort": "dissociative adsorption", "process": "epitaxy on GaAs from the vapour, or its doping, pretreatment or contamination", "equation": "Ga(CH₃)₃(g) → Ga(CH₃)₂* + CH₃*", "surface": "GaAs(110), strained by −1.5% in its plane: unreconstructed, and the face of cleavage rather than the usual one of growth. It is clean. The site is two bonded surface atoms (Ga and As), which are bare. In the equation, * marks a group on the surface.", "molecules": ["trimethylgallium"], "series": [{"series": "dissociative adsorption, as the strain changes (reaction: Ga(CH₃)₃(g) → Ga(CH₃)₂* + CH₃*; crystal: GaAs; face: (110); cover of the other sites: none; at two bonded surface atoms (bare Ga and bare As))", "what_changes": "the strain", "here": "strained by −1.5% in its plane"}, {"series": "dissociative adsorption, as the reaction changes (crystal: GaAs; face: (110); cover of the other sites: none; strain: strained by −1.5% in its plane; at two bonded surface atoms (bare Ga and bare As))", "what_changes": "the reaction", "here": "Ga(CH₃)₃(g) → Ga(CH₃)₂* + CH₃*"}], "method": {"slab": "The slab has 5 atomic layers, and was built, before its strain, at the bulk's r²SCAN+rVV10 lattice constants. Its lowest layer is held, as is the underside's ending of H. The top's reconstruction and cover were chosen, and weren't tested against others. For this record DFT relaxed all but the 24 held atoms of the slab's 72 (Ga₃₀As₃₀H₁₂), in a periodic cell of 11.80 by 11.13 Å at 90° (1.31 nm²) that is 27.5 Å high.", "dft": "Plane-wave PAW DFT in our DFT code, with a cutoff of 510 eV (around which the plane waves fade out), a 2×2 mesh of k-points shifted from Γ by 0.5 and 0.5 of a step, Gaussian smearing of 0.02 eV and a dipole correction. Each gas is one molecule in a box, at the same cutoff. Structures were converged on r²SCAN+rVV10's own forces, to 0.03 eV/Å unless a doubt says otherwise, by our optimiser, in which a learned potential only chooses the next point. Each energy is then a single point with a search for lower electronic states, magnetic ones included. The values in HSE06-D3(BJ), rev-vdW-DF2, RPBE and ωB97M-V are such single points on r²SCAN+rVV10's structures, and not those methods' own minima or saddles. RPBE has no dispersion term, so can put a state that dispersion binds, as it does a large adsorbed molecule, far too high. The values on a finer k-mesh are single points on the same structures. VASP 6.6.1 repeated r²SCAN+rVV10's single points, with its own PAW datasets and a cutoff of 600 eV.", "search": "Paths were searched with the potential PET-MAD (PET-MAD-S 1.6, learned from r²SCAN without spin), with D3(BJ) added. From 2 choices of reacting atoms it relaxed 101 poses with the bonds half made, tried to climb from 14 of them to saddles, and drove the bonds from 10 other starts, and found 10 paths, repeats included. The choices were of these sorts: Ga(CH₃)₂ goes to the Ga atom and CH₃ to the As atom; Ga(CH₃)₂ goes to the As atom and CH₃ to the Ga atom. One of the lowest paths was then tried in DFT. A lower path, or another reaction altogether, may exist. Any barrier between the gas and the path's start wasn't searched for in DFT.", "zero_point_terms": "They are harmonic, from the vibrations of 19 atoms at and around the reacting bonds, with all the others held. Each is for r²SCAN+rVV10's own states, and needn't suit a method whose value is between others.", "warnings": "The optimiser's points go through the program's interface for dynamics, which can warn of a trajectory's energy whenever the search jumps to an unrelated structure. A real change of electronic state at a given structure shows against its single point, and is then listed as a doubt."}, "known_errors": ["This sort of step missed our check against measurements. Against 3 measured activation energies of hydrides' and HCl's sticking on Si(001) and Ge(001), with zero-point terms added and the lowest of our mechanisms for each, r²SCAN+rVV10 was off by 0.33 eV on average (98% of their mean size), and too low in each. On the same structures the error was 0.26 eV (77%) in HSE06-D3(BJ), 0.21 eV (62%) in rev-vdW-DF2, 0.19 eV (57%) in RPBE. An apparent activation energy of sticking is only a rough measure of the saddle's energy from the gas.", "In 94 random steps of this kind, a second search with two to four times the tries found a path more than 0.1 eV lower, or one with no barrier, in 6, where barriers averaged 1.0 eV. Six slower ones hadn't ended, and neither search can find a mechanism that wasn't among its routes.", "On our structures, mostly of non-metals, VASP's single points repeated 133 of r²SCAN+rVV10's barriers to 0.008 eV on average (1% of their mean size), and 159 reaction energies to 0.012 eV (1%). A finer k-mesh moved such values by under 0.01 eV on average (under 1%), and by 0.17 eV at most.", "Energies are electronic ones, extrapolated to no smearing, with no zero-point, thermal or entropy terms and no spin–orbit coupling. They hold for this slab and coverage, and the slab's size wasn't varied for this case."], "reacting_bonds": {"site_and_mechanism": "Ga(CH₃)₂ goes to the As atom and CH₃ to the Ga atom", "bonds_to_form": ["Ga73–As4", "C74–Ga8"], "bonds_to_break": ["Ga73–C74"]}, "outcome": "No barrier was found along this path. DFT followed it downhill to the reacted state. It starts 0.30 eV below the reactants apart, with the gas's nearest atom 3.4 Å from one of the surface's. That took a rough scan of the bonds' lengths out of a shallow minimum, which rose by no more than 0.01 eV. The gas can also stay whole, as the adsorbed complex, and the barrier from that is unknown.", "values": [{"quantity": "barrier from the path's start to its end", "definition": "No saddle was found, in r²SCAN+rVV10. The other methods didn't test that.", "eV": {"r²SCAN+rVV10": 0.0}}, {"quantity": "adsorption energy", "definition": "The energy of the adsorbed complex less that of the reactants apart. It's negative where the gas binds, before it reacts. Only places near the reacting sites were searched.", "eV": {"r²SCAN+rVV10": -0.97, "HSE06-D3(BJ)": -1.14, "rev-vdW-DF2": -0.74, "RPBE": 0.25, "ωB97M-V": -0.96, "r²SCAN+rVV10 on a finer k-mesh": -0.97, "r²SCAN+rVV10 in VASP": -0.98}, "agreement": "The slab's 4 methods with dispersion agree on the sign, and span 0.40 eV, or 41% of r²SCAN+rVV10's value. RPBE, without dispersion, has the opposite sign to r²SCAN+rVV10.", "zero_point_term_to_add_eV": {"r²SCAN+rVV10": 0.04}}, {"quantity": "reaction energy", "definition": "The energy of the path's end less that of the reactants apart. It's negative where the step releases energy. The product is the minimum in which this path ends, and may not be the lowest.", "eV": {"r²SCAN+rVV10": -1.37, "HSE06-D3(BJ)": -1.6, "rev-vdW-DF2": -1.11, "RPBE": -0.04, "ωB97M-V": -1.44, "r²SCAN+rVV10 on a finer k-mesh": -1.37, "r²SCAN+rVV10 in VASP": -1.39}, "agreement": "The slab's 4 methods with dispersion agree on the sign, and span 0.49 eV, or 36% of r²SCAN+rVV10's value. RPBE, without dispersion, has the same sign as r²SCAN+rVV10.", "zero_point_term_to_add_eV": {"r²SCAN+rVV10": 0.06}}], "states": {"about": "All of these are r²SCAN+rVV10's, unless a key names another method. An atom's number is its place in the cell, and a bonded neighbour is any atom within about 1.3 times the sum of the covalent radii, which at a saddle can be a mere contact. Energies count from the surface before the step, with any arriving gas far away. A slab's gap and edges are those of the whole thin slab at its k-points, surface states and underside included, so they aren't the material's own. Those points omit Γ, so they can overstate even the slab's gap, and serve only to compare states. Where a molecule has no bound empty level, its LUMO is a state of its box. The dipole is the whole cell's, and is positive where its positive end is on top.", "in_order": [{"state": "the surface before the step", "is": "a minimum", "bonded_neighbours_Å": {"As4": "Ga7 2.40, Ga8 2.40, Ga16 2.47", "Ga8": "As5 2.40, As4 2.40, As20 2.40"}, "bader_charges_e": {"As4": -0.63, "Ga8": 0.68}, "gap_eV": {"r²SCAN+rVV10": 1.71, "HSE06-D3(BJ)": 2.09}, "band_edges_from_the_vacuum_eV": {"r²SCAN+rVV10": {"highest_filled": -5.44, "lowest_empty": -3.73}, "HSE06-D3(BJ)": {"highest_filled": -5.61, "lowest_empty": -3.52}}, "dipole_e_Å": -0.11}, {"state": "the arriving gas", "is": "a molecule of GaC₃H₉", "lengths_Å": {"Ga73–C74": 1.96}, "bonded_neighbours_Å": {"Ga73": "C78 1.96, C74 1.96, C82 1.96", "C74": "H76 1.09, H77 1.09, H75 1.09, Ga73 1.96"}, "bader_charges_e": {"Ga73": 1.31, "C74": -0.41}, "homo_lumo_gap_eV": {"r²SCAN+rVV10": 5.45, "HSE06-D3(BJ)": 6.18}}, {"state": "the adsorbed complex", "is": "a minimum off the path, the lowest that was found with the gas whole, which may lie at another site", "energy_eV": -0.97, "lengths_Å": {"Ga73–C74": 2.0, "Ga73–As4": 2.67, "H83–Ga2": 2.2}, "bonded_neighbours_Å": {"Ga2": "As11 2.41, As10 2.41, As14 2.43", "As4": "Ga8 2.40, Ga7 2.40, Ga16 2.48, Ga73 2.67", "Ga73": "C78 1.96, C82 2.00, C74 2.00, As4 2.67", "C74": "H75 1.09, H77 1.09, H76 1.10, Ga73 2.00", "H83": "C82 1.10"}, "bader_charges_e": {"Ga2": 0.74, "As4": -0.75, "Ga73": 1.27, "C74": -0.4, "H83": -0.08, "sum over the atoms from the gas": -0.09}, "gap_eV": {"r²SCAN+rVV10": 1.77, "HSE06-D3(BJ)": 2.17}, "dipole_e_Å": -0.07}, {"state": "the path's start", "is": "no minimum, but the point from which DFT's free relaxation began, as the potential's search placed it", "energy_eV": -0.3, "lengths_Å": {"Ga73–As4": 4.24, "C74–Ga8": 4.1, "Ga73–C74": 1.96}}, {"state": "the path's end", "is": "a minimum", "energy_eV": -1.37, "lengths_Å": {"Ga73–As4": 2.43, "C74–Ga8": 1.97, "Ga73–C74": 4.79}, "bonded_neighbours_Å": {"As4": "Ga7 2.41, Ga73 2.43, Ga16 2.46, Ga8 2.53", "Ga8": "C74 1.97, As5 2.44, As20 2.47, As4 2.53", "Ga73": "C82 1.95, C78 1.96, As4 2.43", "C74": "H77 1.09, H76 1.09, H75 1.09, Ga8 1.97"}, "bader_charges_e": {"As4": -0.82, "Ga8": 0.94, "Ga73": 1.14, "C74": -0.39, "sum over the atoms from the gas": -0.04}, "gap_eV": {"r²SCAN+rVV10": 1.77, "HSE06-D3(BJ)": 2.16}, "dipole_e_Å": 0.21}]}, "structures": {"about": "Positions in Å of the reacting groups and the atoms that hold them, with the vacuum along +z. The slab is periodic in its plane, so two bonded atoms may be printed a cell apart. The minima and saddles are r²SCAN+rVV10's.", "the path's start": "As4 1.97 3.91 15.62; As5 5.90 3.89 15.61; Ga7 0.00 5.10 14.95; Ga8 3.94 5.11 14.95; Ga16 1.97 2.74 13.43; As20 3.94 6.88 13.32; Ga73 2.11 5.64 19.49; C74 3.76 6.45 18.81; H75 4.59 5.75 18.76; H76 3.63 6.94 17.84; H77 4.06 7.24 19.52; C78 2.20 4.26 20.88; H79 2.27 4.76 21.85; H80 1.32 3.62 20.90; H81 3.09 3.63 20.78; C82 0.36 6.35 18.93; H83 -0.40 5.56 18.87; H84 0.02 7.05 19.70; H85 0.40 6.90 17.99", "the path's end": "As4 2.01 4.05 15.34; As5 5.90 3.86 15.59; Ga7 -0.12 5.08 14.91; Ga8 4.09 5.48 15.48; Ga16 1.98 2.70 13.28; As20 3.94 6.81 13.41; Ga73 1.87 2.15 16.85; C74 3.88 6.49 17.16; H75 3.87 5.77 17.99; H76 4.71 7.18 17.30; H77 2.95 7.05 17.17; C78 3.59 1.51 17.54; H79 3.90 2.19 18.34; H80 3.49 0.51 17.95; H81 4.39 1.54 16.79; C82 0.15 1.49 17.49; H83 -0.62 1.44 16.72; H84 0.26 0.52 17.98; H85 -0.23 2.21 18.23"}, "run_times": ["relaxations with the learned potential PET-MAD and D3(BJ) (72 atoms): 18 s on 8 vCPUs (AMD EPYC).", "search for the step's paths with the learned potential PET-MAD and D3(BJ) (85 atoms): 876 s on 16 vCPUs (AMD EPYC).", "r²SCAN+rVV10 relaxation in our DFT code, with the learned potential PET-MAD choosing the steps, 4 runs (72 to 85 atoms): 75 to 458 s each on 16 vCPUs (AMD EPYC, Intel Xeon).", "r²SCAN+rVV10 single point in our DFT code, with a search for lower electronic states, 6 runs (72 to 85 atoms): 152 to 264 s each on 16 vCPUs (AMD EPYC, AMD EPYC 9755, Intel Xeon, Intel Xeon 6975P-C).", "r²SCAN+rVV10 relaxation of a molecule in our DFT code, with the learned potential PET-MAD choosing the steps (13 atoms): 19 s on 8 vCPUs (AMD EPYC).", "r²SCAN+rVV10 single point of a molecule in our DFT code, with a search for lower electronic states, 2 runs (13 atoms): 30 to 37 s each on 8 vCPUs (AMD EPYC).", "r²SCAN+rVV10 search for saddles and their ends in our DFT code, with the learned potential PET-MAD choosing the steps (85 atoms): 2,711 s on 16 vCPUs (AMD EPYC).", "rev-vdW-DF2 single point of a molecule in our DFT code, with a search for lower electronic states (13 atoms): 15 s on 8 vCPUs (AMD EPYC).", "RPBE single point of a molecule in our DFT code, with a search for lower electronic states (13 atoms): 14 s on 8 vCPUs (AMD EPYC).", "HSE06-D3(BJ) single point of a molecule in our DFT code, with a search for lower electronic states (13 atoms): 25 s on 8 vCPUs (AMD EPYC).", "ωB97M-V single point of a molecule in our DFT code, with a search for lower electronic states (13 atoms): 55 s on 8 vCPUs (AMD EPYC).", "rev-vdW-DF2 single point in our DFT code, with a search for lower electronic states (72 atoms): 84 s on 16 vCPUs (AMD EPYC).", "RPBE single point in our DFT code, with a search for lower electronic states (72 atoms): 110 s on 16 vCPUs (Intel Xeon).", "HSE06-D3(BJ) single point in our DFT code, with a search for lower electronic states (72 atoms): 36 s on one H100.", "ωB97M-V single point in our DFT code, with a search for lower electronic states (72 atoms): 62 s on one H100.", "r²SCAN+rVV10 single point in our DFT code, with a search for lower electronic states (72 atoms): 254 s on 32 vCPUs (AMD EPYC).", "rev-vdW-DF2 single points on 2 structures in our DFT code, with a search for lower electronic states (85 atoms): 870 s on 16 vCPUs (Intel Xeon).", "RPBE single points on 2 structures in our DFT code, with a search for lower electronic states (85 atoms): 181 s on 16 vCPUs (AMD EPYC).", "HSE06-D3(BJ) single points on 2 structures in our DFT code, with a search for lower electronic states (85 atoms): 47 s on one H100.", "ωB97M-V single points on 2 structures in our DFT code, with a search for lower electronic states (85 atoms): 129 s on one H100.", "r²SCAN+rVV10 single points on 2 structures in our DFT code, with a search for lower electronic states (85 atoms): 716 s on 32 vCPUs (AMD EPYC 9755).", "r²SCAN+rVV10 force constants by finite differences in our DFT code, 3 runs (72 to 85 atoms): 685 to 2,330 s each on 16 vCPUs (AMD EPYC).", "r²SCAN+rVV10 force constants by finite differences in our DFT code (13 atoms): 217 s on 8 vCPUs (AMD EPYC)."]}